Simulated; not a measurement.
{"property": "core-level binding energies and their shifts (XPS)", "surface": "Ru(0001), with a full layer of H in fcc hollows", "species": "SiMe2(NMe2)2 (bis(dimethylamino)dimethylsilane), after a reaction on the surface. It has become C6H19N2Si (with H from the slab, with no bond to the surface). Within the slab 3 Ru–H bonds opened.", "structure_from": "r²SCAN+rVV10 in our DFT code relaxed it, after a search with a learned potential. That search was for the whole adsorbate and met this product on the way, so other products may lie lower, and the barrier to it wasn't calculated. In that functional it lies at -0.84 eV from the clean slab and the free adsorbate.", "series": ["Core levels of the products of the adsorption of SiMe2(NMe2)2 on Ru(0001), changing how the surface is ended"], "slab": "The slab was cut from the bulk crystal, with 4 atomic layers. The lowest 2 are held at the bulk's places. Here its cell has 64 Ru, 34 H, Si, 6 C and 2 N in all, on 1.01 nm², which makes 0.99 of the added species per nm².", "definition": "A binding energy is the energy that takes one electron out of that atom's core shell, with the other electrons relaxed and the nuclei held, as in the main line of an X-ray photoelectron spectrum (XPS). It counts from the Fermi level. For a shift from a gas, the clean face's work function is added. A shift is this line less the other, so that a positive one is a higher binding energy. Its initial-state part is the change in the depth of the shell's Kohn–Sham level without a hole, and its final-state part is the rest, which is negative where the hole is better screened. Satellites, multiplets and vibrations are left out.", "method": "Plane-wave PAW DFT in VASP 6.6.1, in r²SCAN, RPBE and PBEsol, all on that one structure, with a cutoff of 450 eV, real-space projectors, Gaussian smearing of 0.15 eV, a shifted 3×3 mesh, and the Coulomb kernel cut off across the vacuum. The PAW files are Ru, H, Si_GW, C and N_GW. Each energy is the difference of two self-consistent total energies, with and without the hole (ΔSCF). The hole is spherical and has no spin, and the rest of the core is frozen. The runs have no spin. The electron goes to the Fermi level. Our own classical correction, for a charge and its mirror image with the calculated dipole, takes out the repulsion of the hole's periodic images. Charges are Bader's, from critic2, and count the hole's own. They're only a rough guide to a shift, since a hole makes its atom's basin swell, and the border between two atoms of one element moves easily. So a species' gain of Bader electrons overstates what the hole draws from the slab, most of all where its atom is bonded to the surface. A bond here is a distance within about 0.4 Å of the sum of two covalent radii. For H that is 0.3 Å, so a line's fragment may be named without an H that bridges to the surface.", "scale": "The calculation gives only differences, so each functional is made to match one measured line of each element, which no shift depends on: Si 2p3/2 at 107.1 eV in SiH4 gas (our estimate from the 107.3 eV that Ozaki et al., 2016 give for Si 2p, which we take for the doublet's centre); N 1s at 405.52 eV in NH3 gas (as given by Jana and Herbert, 2023); C 1s at 290.84 eV in CH4 gas (as given by Wang and Chong, 2025); Ru 3d5/2 at 280 eV from the Fermi level in ruthenium (as given by the X-Ray Data Booklet).", "known_errors": "Our lab check was on faces of metals, clean and with atoms or small molecules. r²SCAN missed 19 measured shifts of the substrate's own top atoms by 0.07 eV on average, or 20% of their mean size (RPBE by 0.06 eV and PBEsol by 0.06 eV), and by 0.1 at most, and had the right sign in 15 of the 15 of 0.2 eV or more. It missed 34 binding energies by 0.20 eV on average, or 0.05% (RPBE by 0.26 eV and PBEsol by 0.27 eV), and by 0.7 at most. In a change of those from one species or surface to another it missed by 0.29 eV, or 23% of the changes' mean size. That met our own marks. It had no case like this one, with such a species on this sort of substrate, so these values' errors may be larger. On the molecules by which we chose the PAW files, r²SCAN's shifts differed on average from those of all-electron PySCF, whose whole core relaxes, by 0.18 eV for Si (7%; 6 molecules; 0.11 eV in the final-state part alone), 0.04 eV for N (1%; 8 molecules; 0.02 eV in the final-state part alone), 0.05 eV for C (1%; 10 molecules; 0.03 eV in the final-state part alone) and 0.34 eV for Ru (5%; 3 molecules; 0.07 eV in the final-state part alone). In tests on Al, Cu or Ru, a line moved by 0.02 eV on average and 0.07 at most with the holes twice as far apart, at the same coverage (6 holes, in PBEsol); by 0.01 eV on average and 0.02 at most with a finer k-mesh (6 holes, in PBEsol); by 0.04 eV on average and 0.14 at most with a cutoff of 600 eV and exact projectors (6 holes, in r²SCAN). At the top of a tall species the holes' distance moved one by 0.11 eV. No thicker slab of a metal was tested. No shift of a surface species from a free molecule was checked against measurements, and such a one also has the error of the face's vacuum level. The lines are for this coverage, and include the field of the species in the other cells. In three PBEsol tests outside metals, a quarter of the coverage moved a line by 0.14 to 0.37 eV, or 14 to 27% of the species' change to the vacuum level. A line also depends on its structure: bonds 0.02 Å shorter moved one molecule's Hf 4f by 0.22 eV.", "substrate": {"about": "Its own lines are of a hole in a supercell of 96 atoms of the bulk crystal, at the slab's calculated lattice. The scales' crystals have lattices of their own, so even a pure metal's line can differ a little from the one that sets its scale.", "binding_energy_eV": {"Ru 3d5/2": {"r²SCAN": 279.99, "RPBE": 280.0, "PBEsol": 279.99}}, "clean_face's_work_function_eV": {"r²SCAN": 5.0, "RPBE": 4.84, "PBEsol": 5.03}, "work_function_with_the_species_in_r²SCAN_eV": 2.41}, "lines": [{"line": "Si 2p3/2", "atom": "Si1", "which_is": "Si in C6H19N2Si (which has no bond to the surface), bonded to 2 N and 2 C", "atoms_like_it_with_itself": 1, "bond_lengths_ang": {"N": [1.69, 1.89], "C": [1.84, 1.87]}, "height_over_the_clean_face's_outermost_heavy_atom_ang": 4.6, "doubt": "With a hole in every cell the work function is under 2 eV, so the species probably draws too many electrons. In one such test, putting the holes twice as far apart cut those by 30%, and the line by 0.11 eV. The hole draws much of an electron from the slab, although its species has no bond to the surface. That state may be weak in a spectrum, whose main line would then lie higher.", "binding_energy_eV": {"r²SCAN": 103.06, "RPBE": 102.92, "PBEsol": 102.82}, "shifts": [{"from": "free SiMe2(NMe2)2's Si bonded to 2 N and 2 C", "eV": {"r²SCAN": 2.12, "RPBE": 1.9, "PBEsol": 1.94}, "initial-state_part_in_r²SCAN_eV": 3.27, "final-state_part_in_r²SCAN_eV": -1.15}], "in_r²SCAN": {"bader_charge_without_and_with_the_hole_e": [2.9, 2.3], "species'_gain_of_bader_electrons_with_the_hole": 0.54, "correction_for_the_hole's_images_already_included_eV": -0.07}}, {"line": "N 1s", "atom": "N2", "which_is": "N in C6H19N2Si (which has no bond to the surface), bonded to H, 2 C and Si", "atoms_like_it_with_itself": 1, "bond_lengths_ang": {"H": [1.05], "C": [1.49, 1.49], "Si": [1.89]}, "height_over_the_clean_face's_outermost_heavy_atom_ang": 3.5, "doubt": "With a hole in every cell the work function is under 2 eV, so the species probably draws too many electrons. In one such test, putting the holes twice as far apart cut those by 30%, and the line by 0.11 eV. The hole draws much of an electron from the slab, although its species has no bond to the surface. That state may be weak in a spectrum, whose main line would then lie higher.", "binding_energy_eV": {"r²SCAN": 401.86, "RPBE": 401.91, "PBEsol": 401.81}, "shifts": [{"from": "free SiMe2(NMe2)2's N bonded to 2 C and Si", "eV": {"r²SCAN": 3.21, "RPBE": 3.14, "PBEsol": 3.02}, "initial-state_part_in_r²SCAN_eV": 5.06, "final-state_part_in_r²SCAN_eV": -1.85}], "in_r²SCAN": {"bader_charge_without_and_with_the_hole_e": [-1.4, -1.34], "species'_gain_of_bader_electrons_with_the_hole": 0.5, "correction_for_the_hole's_images_already_included_eV": -0.11}}, {"line": "C 1s", "atom": "C3", "which_is": "C in C6H19N2Si (which has no bond to the surface), bonded to 3 H and N", "atoms_like_it_with_itself": 1, "bond_lengths_ang": {"H": [1.09, 1.1, 1.1], "N": [1.46]}, "height_over_the_clean_face's_outermost_heavy_atom_ang": 3.7, "doubt": "With a hole in every cell the work function is under 2 eV, so the species probably draws too many electrons. In one such test, putting the holes twice as far apart cut those by 30%, and the line by 0.11 eV. The hole draws much of an electron from the slab, although its species has no bond to the surface. That state may be weak in a spectrum, whose main line would then lie higher.", "binding_energy_eV": {"r²SCAN": 286.62, "RPBE": 286.55, "PBEsol": 286.44}, "shifts": [{"from": "free SiMe2(NMe2)2's C bonded to 3 H and N", "eV": {"r²SCAN": 0.59, "RPBE": 0.42, "PBEsol": 0.45}, "initial-state_part_in_r²SCAN_eV": 2.03, "final-state_part_in_r²SCAN_eV": -1.44}], "in_r²SCAN": {"bader_charge_without_and_with_the_hole_e": [0.38, -0.76], "species'_gain_of_bader_electrons_with_the_hole": 0.41, "correction_for_the_hole's_images_already_included_eV": -0.07}}, {"line": "C 1s", "atom": "C4", "which_is": "C in C6H19N2Si (which has no bond to the surface), bonded to 3 H and N", "atoms_like_it_with_itself": 3, "bond_lengths_ang": {"H": [1.09, 1.09, 1.09], "N": [1.49]}, "height_over_the_clean_face's_outermost_heavy_atom_ang": 3.6, "doubt": "With a hole in every cell the work function is under 2 eV, so the species probably draws too many electrons. In one such test, putting the holes twice as far apart cut those by 30%, and the line by 0.11 eV. The hole draws much of an electron from the slab, although its species has no bond to the surface. That state may be weak in a spectrum, whose main line would then lie higher.", "binding_energy_eV": {"r²SCAN": 287.28, "RPBE": 287.18, "PBEsol": 287.06}, "shifts": [{"from": "free SiMe2(NMe2)2's C bonded to 3 H and N", "eV": {"r²SCAN": 1.24, "RPBE": 1.06, "PBEsol": 1.07}, "initial-state_part_in_r²SCAN_eV": 2.89, "final-state_part_in_r²SCAN_eV": -1.65}], "in_r²SCAN": {"bader_charge_without_and_with_the_hole_e": [0.25, -0.83], "species'_gain_of_bader_electrons_with_the_hole": 0.47, "range_of_the_like_atoms'_initial-state_shifts_from_this_one_eV": [-0.24, 0.01], "correction_for_the_hole's_images_already_included_eV": -0.05}}, {"line": "N 1s", "atom": "N5", "which_is": "N in C6H19N2Si (which has no bond to the surface), bonded to 2 C and Si", "atoms_like_it_with_itself": 1, "bond_lengths_ang": {"C": [1.45, 1.46], "Si": [1.69]}, "height_over_the_clean_face's_outermost_heavy_atom_ang": 4.6, "doubt": "With a hole in every cell the work function is under 2 eV, so the species probably draws too many electrons. In one such test, putting the holes twice as far apart cut those by 30%, and the line by 0.11 eV. The hole draws much of an electron from the slab, although its species has no bond to the surface. That state may be weak in a spectrum, whose main line would then lie higher.", "binding_energy_eV": {"r²SCAN": 400.41, "RPBE": 400.3, "PBEsol": 400.39}, "shifts": [{"from": "free SiMe2(NMe2)2's N bonded to 2 C and Si", "eV": {"r²SCAN": 1.76, "RPBE": 1.54, "PBEsol": 1.6}, "initial-state_part_in_r²SCAN_eV": 2.84, "final-state_part_in_r²SCAN_eV": -1.08}], "in_r²SCAN": {"bader_charge_without_and_with_the_hole_e": [-1.6, -1.35], "species'_gain_of_bader_electrons_with_the_hole": 0.49, "correction_for_the_hole's_images_already_included_eV": -0.05}}, {"line": "C 1s", "atom": "C6", "which_is": "C in C6H19N2Si (which has no bond to the surface), bonded to 3 H and Si", "atoms_like_it_with_itself": 1, "bond_lengths_ang": {"H": [1.09, 1.09, 1.09], "Si": [1.84]}, "height_over_the_clean_face's_outermost_heavy_atom_ang": 3.9, "doubt": "With a hole in every cell the work function is under 2 eV, so the species probably draws too many electrons. In one such test, putting the holes twice as far apart cut those by 30%, and the line by 0.11 eV. The hole draws much of an electron from the slab, although its species has no bond to the surface. That state may be weak in a spectrum, whose main line would then lie higher.", "binding_energy_eV": {"r²SCAN": 285.66, "RPBE": 285.6, "PBEsol": 285.55}, "shifts": [{"from": "free SiMe2(NMe2)2's C bonded to 3 H and Si", "eV": {"r²SCAN": 1.08, "RPBE": 0.89, "PBEsol": 0.94}, "initial-state_part_in_r²SCAN_eV": 2.46, "final-state_part_in_r²SCAN_eV": -1.38}], "in_r²SCAN": {"bader_charge_without_and_with_the_hole_e": [-0.78, -1.49], "species'_gain_of_bader_electrons_with_the_hole": 0.48, "correction_for_the_hole's_images_already_included_eV": -0.05}}, {"line": "C 1s", "atom": "C7", "which_is": "C in C6H19N2Si (which has no bond to the surface), bonded to 3 H and Si", "atoms_like_it_with_itself": 1, "bond_lengths_ang": {"H": [1.09, 1.09, 1.09], "Si": [1.87]}, "height_over_the_clean_face's_outermost_heavy_atom_ang": 6.2, "doubt": "The hole draws much of an electron from the slab, although its species has no bond to the surface. That state may be weak in a spectrum, whose main line would then lie higher.", "binding_energy_eV": {"r²SCAN": 286.32, "RPBE": 286.12, "PBEsol": 286.18}, "shifts": [{"from": "free SiMe2(NMe2)2's C bonded to 3 H and Si", "eV": {"r²SCAN": 1.75, "RPBE": 1.41, "PBEsol": 1.58}, "initial-state_part_in_r²SCAN_eV": 3.03, "final-state_part_in_r²SCAN_eV": -1.28}], "in_r²SCAN": {"bader_charge_without_and_with_the_hole_e": [-0.77, -1.54], "species'_gain_of_bader_electrons_with_the_hole": 0.78, "correction_for_the_hole's_images_already_included_eV": -0.01}}, {"line": "Ru 3d5/2", "atom": "Ru8", "which_is": "surface Ru bonded to 2 H and 9 Ru", "atoms_like_it_with_itself": 3, "bond_lengths_ang": {"H": [1.87, 1.87], "Ru": "2.60 to 2.73"}, "height_over_the_clean_face's_outermost_heavy_atom_ang": 0.0, "binding_energy_eV": {"r²SCAN": 279.72, "RPBE": 279.73, "PBEsol": 279.72}, "shifts": [{"from": "the substrate's own line", "eV": {"r²SCAN": -0.28, "RPBE": -0.27, "PBEsol": -0.27}, "initial-state_part_in_r²SCAN_eV": -0.22, "final-state_part_in_r²SCAN_eV": -0.06}], "in_r²SCAN": {"bader_charge_without_and_with_the_hole_e": [0.06, -0.24], "correction_for_the_hole's_images_already_included_eV": 0.0}}], "agreement_of_the_functionals": {"shifts_whose_sign_they_agree_on": 8, "shifts_whose_sign_they_disagree_on": 0, "their_mean_span": "0.19 eV, or 13% of the shifts' mean size"}, "clean_face's_top_atoms'_binding_energies_in_r²SCAN_eV": ["Ru bonded to 3 H and 9 Ru, 0.0 Å deep: 279.77", "Ru bonded to 12 Ru, 2.1 Å deep: 280.10"], "structure": {"about": "In Å, with z along the outward normal. The atoms with lines are numbered, and the rest of the species and the slab's nearest atoms follow.", "cell_ang": [[10.788, 0.0, 0.0], [-5.394, 9.343, 0.0], [0.0, 0.0, 24.0]], "atoms": ["Si1 0.00 0.00 0.00", "N2 1.52 0.00 -1.12", "C3 -1.79 1.96 -0.84", "C4 2.33 1.24 -0.94", "N5 -0.71 1.54 0.04", "C6 -1.12 -1.31 -0.66", "C7 0.71 -0.42 1.67", "Ru8 1.46 -1.37 -4.60", "H 1.23 -0.01 -2.12", "H -0.62 -2.28 -0.71", "H -1.99 -1.41 0.00", "H -1.48 -1.08 -1.66", "H -0.05 -0.24 2.43", "H 1.60 0.15 1.95", "H 0.98 -1.48 1.72", "C -0.19 2.63 0.84", "H -1.47 2.75 -1.52", "H -2.15 1.14 -1.45", "H -2.63 2.34 -0.24", "H 0.21 3.44 0.20", "H 0.60 2.30 1.51", "H -1.00 3.07 1.45", "C 2.38 -1.20 -0.91", "H 1.80 -2.10 -1.10", "H 2.77 -1.19 0.10", "H 3.21 -1.17 -1.63", "H 1.74 2.10 -1.25", "H 3.22 1.19 -1.57", "H 2.61 1.33 0.11", "H 0.13 -2.16 -3.54", "H 2.80 -2.17 -3.58", "H -1.20 0.17 -3.55", "H 2.80 -6.85 -3.56", "H 4.14 0.15 -3.55", "H 2.80 2.49 -3.57", "H -2.58 -2.18 -3.55", "H 0.13 2.46 -3.53", "Ru 0.11 -0.62 -6.69", "Ru 2.81 -0.62 -6.69", "Ru 1.46 -2.95 -6.68", "Ru 0.14 0.92 -4.59", "Ru 2.78 0.92 -4.60", "Ru -1.22 -1.39 -4.58", "Ru 4.15 -1.39 -4.58", "Ru 0.11 -3.74 -4.57", "Ru 2.81 -3.74 -4.57", "H 4.16 -4.51 -3.53", "H 1.47 -9.19 -3.53", "Ru 4.15 -6.07 -4.58", "H 5.50 -2.18 -3.54", "Ru 2.80 -8.41 -4.58", "H 0.11 -6.86 -3.53", "H 1.47 -4.51 -3.53"]}, "run_times": ["the ground state of a slab in VASP, in PBEsol and then RPBE and then r²SCAN (107 atoms): 1,422 s on 16 vCPUs (AMD EPYC).", "a core hole of a slab in VASP, in PBEsol and then RPBE and then r²SCAN, 8 runs (107 atoms): 1,484 to 3,347 s each on 16 vCPUs (AMD EPYC, Intel Xeon)."]}